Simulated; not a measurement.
{"formula": "BaZnGe", "space_group": "P-6m2", "property": "relaxed structure and formation energy", "method": {"name": "r²SCAN", "program": "dft", "known_error": "On alloys and other crystals with few anions or none in our tests, it missed measured formation enthalpies by 0.05 eV per atom and volumes by 1.5% on average. Its competing phases and elements may have used any of our builds. Put on one zero, their energies agreed within 0.13 meV per atom in nine of ten, but about one magnetic run in fifty ended in another state."}, "notes": ["A learned potential took the relaxation's first steps, and DFT finished it. No distortion of lower symmetry was looked for, except any that an order of spins or orbitals brings, so the crystal may be unstable against one.", "The hull is built from a list of measured and predicted phases of these elements, in the same method. Most of those were relaxed by a learned potential and then loosely by DFT, which in a few left the potential's cell as it was.", "The states at the Fermi level are averaged over about 0.1 eV.", "The formation energy is relative to bcc Ba, hcp Zn and diamond Ge."], "caution": "Some of these results are doubtful; see the notes after them.", "structure": {"cell": {"a": 4.4, "c": 4.919}, "sites": [["Ba", "1a", 0, 0, 0], ["Zn", "1d", "1/3", "2/3", 0.5], ["Ge", "1f", "2/3", "1/3", 0.5]], "relaxed_in": "r²SCAN", "before_relaxation": {"source": "a calculated one from the Alexandria database", "space_group": "P-6m2", "cell": {"a": 4.446, "c": 4.942}, "sites": [["Ba", "1a", 0, 0, 0], ["Zn", "1d", "1/3", "2/3", 0.5], ["Ge", "1f", "2/3", "1/3", 0.5]]}}, "values": {"formation_energy_eV_per_atom": -0.591, "energy_above_hull_meV_per_atom": 5, "cohesive_energy_eV_per_atom": 3.05, "band_gap_eV": 0.0, "states_at_fermi_level_per_eV_per_atom": 0.24, "unenhanced_sommerfeld_coefficient_mJ_per_K2_per_mol_of_atoms": 0.57, "density_g_per_cm3": 5.54, "volume_Å3_per_atom": 27.49, "magnetic_order": "none", "dimensions_of_bonding": 3, "is_polar": false, "nearest_neighbours_Å": {"Zn–Ge": 2.54, "Ba–Zn": 3.54}, "neighbours": {"Ba": "6 Zn at 3.54 Å and 6 Ge at 3.54 Å", "Zn": "3 Ge at 2.54 Å and 6 Ba at 3.54 Å", "Ge": "3 Zn at 2.54 Å and 6 Ba at 3.54 Å"}, "lowest_mixture_of_other_formulas": [{"formula": "Ba3Zn2Ge4", "space_group": "C2/m", "share_of_atoms": 0.429, "formation_energy_eV_per_atom": -0.62, "structure_is_from": "Alexandria"}, {"formula": "BaGe", "space_group": "Cmcm", "share_of_atoms": 0.286, "formation_energy_eV_per_atom": -0.719, "structure_is_from": "the Materials Project"}, {"formula": "BaZn5", "space_group": "Cmcm", "share_of_atoms": 0.286, "formation_energy_eV_per_atom": -0.26, "structure_is_from": "the Materials Project"}], "energy_above_that_mixture_meV_per_atom": -45}, "measured": ["Measured on BaZnGe (P63/mmc): volume 27.68 Å³/atom (diffraction)."], "notes_on_the_results": {"notes": ["The crystal lies 5 meV per atom above another structure of this formula, a measured one (COD 1527801) in space group P6_3/mmc. That structure has a formation energy of −0.596 eV per atom and 27.6 Å³ per atom, and is listed with 6 atoms in its primitive cell. On its own mesh of k-points, that structure's gap is zero in r²SCAN.", "The relaxed crystal is itself among the listed phases, one built by analogy with a form of SrZnGe.", "No lower state came from starting with parallel spins.", "It has no gap, as the valence and conduction bands overlap, by at least 0.31 eV."]}, "run_times": {"relaxation_and_ground_state": ["The learned potential PET-MAD, first guess at the structure, which DFT may not use (3 atoms): 10 s on 4 vCPUs (AMD EPYC).", "r²SCAN single point, 4 runs (3 atoms): from 6 s (135 k-points, spin-polarised) to 8 s (448 k-points, spin-polarised, light settings) on 4 vCPUs (AMD EPYC), summing to 27 s.", "r²SCAN relaxation (3 atoms, 648 k-points, 4 steps): 12 s on 4 vCPUs (AMD EPYC).", "r²SCAN relaxation (3 atoms, 3,150 k-points, 5 steps): 12 s on 16 vCPUs (AMD EPYC).", "r²SCAN single point with band energies, 4 runs (3 atoms, 648 k-points): from 8 s (bands at 15 k-points) to 19 s (bands at 641 k-points) on 4 vCPUs (AMD EPYC), summing to 48 s.", "Together these used 9.7 vCPU-minutes."]}}